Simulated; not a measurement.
{"series": "Core levels after a step on bare W(110): MCl₃ dissociates at its bond to Cl", "what_changes": "the central atom M", "about": "These values are gathered from the members' own records, and the series may have further members that aren't given here. A pair of members is compared in the methods that have both. The methods disagree on it if two put it in opposite orders, each by more than any stated margin, and it's otherwise too close to tell if one is within that margin. Signs are counted likewise. A percentage is null where the mean size is within the margin. Agreement between methods doesn't show that they're right.", "quantities": [{"quantity": "Cl 2p3/2 binding energy from the Fermi level, in eV", "methods_and_checks": ["Plane-wave PAW DFT in VASP 6.6.1, as the difference of total energies with and without a core hole, corrected on a surface for the hole's periodic images. Each functional takes the same structure, which r²SCAN+rVV10 in our DFT code relaxed, mostly from a learned potential's proposal. Each element's binding energies are tied to one measured line, so the functionals' agreement on their size shows little, and it's their changes between members that test them. The runs have a frozen core, and on our test molecules r²SCAN's 2p shifts of Al, Si, P and S were on average 6 to 7% larger than all-electron PySCF's, by up to 0.6 eV, and some metals' were off by as large a share or more. A small shift whose initial- and final-state parts nearly cancel can be off by a larger one. A member with unlike atoms of an element gives the sort that its note names. Unless the quantity names an element, that atom can be of another element from one member to the next, as the one that binds comes first. Outside metals each face has its own zero, its vacuum level, so a change of binding energy between faces includes that of their potentials, and spectra wouldn't show it as it stands. Members can differ in their site and coverage, and their own records have the known errors."], "members": [{"member": "Al (monomer)", "note": "2p3/2 of Cl, bonded to 3 W of the surface; its sort is unchecked against measurements", "r²SCAN": 199.58, "RPBE": 199.63, "PBEsol": 199.66}, {"member": "B", "note": "2p3/2 of Cl, bonded to 3 W of the surface; its sort is unchecked against measurements", "r²SCAN": 199.64, "RPBE": 199.68, "PBEsol": 199.71}], "agreement": {"margin": 0.1, "all methods": {"on_each_member's_sign": {"agree": 2, "disagree": 0}, "on_each_pair's_order": {"agree": 0, "disagree": 0, "too_close_to_tell": 1}}, "RPBE against r²SCAN": {"on_each_member's_sign": {"agree": 2, "disagree": 0}, "on_each_pair's_order": {"agree": 0, "disagree": 0, "too_close_to_tell": 1}, "mean_difference": 0.045, "mean_absolute_difference_as_percent_of_the_mean_size": 0.0, "mean_absolute_difference_in_changes_between_members_as_percent_of_their_mean_size": null}, "PBEsol against r²SCAN": {"on_each_member's_sign": {"agree": 2, "disagree": 0}, "on_each_pair's_order": {"agree": 0, "disagree": 0, "too_close_to_tell": 1}, "mean_difference": 0.075, "mean_absolute_difference_as_percent_of_the_mean_size": 0.0, "mean_absolute_difference_in_changes_between_members_as_percent_of_their_mean_size": null}}}, {"quantity": "shift from the substrate's own line, of a surface atom that the species has changed, in eV", "methods_and_checks": ["Plane-wave PAW DFT in VASP 6.6.1, as the difference of total energies with and without a core hole, corrected on a surface for the hole's periodic images. Each functional takes the same structure, which r²SCAN+rVV10 in our DFT code relaxed, mostly from a learned potential's proposal. Each element's binding energies are tied to one measured line, so the functionals' agreement on their size shows little, and it's their changes between members that test them. The runs have a frozen core, and on our test molecules r²SCAN's 2p shifts of Al, Si, P and S were on average 6 to 7% larger than all-electron PySCF's, by up to 0.6 eV, and some metals' were off by as large a share or more. A small shift whose initial- and final-state parts nearly cancel can be off by a larger one. A member with unlike atoms of an element gives the sort that its note names. Unless the quantity names an element, that atom can be of another element from one member to the next, as the one that binds comes first. Outside metals each face has its own zero, its vacuum level, so a change of binding energy between faces includes that of their potentials, and spectra wouldn't show it as it stands. Members can differ in their site and coverage, and their own records have the known errors."], "members": [{"member": "Al (monomer)", "note": "4f7/2 of surface W bonded to 10 W, and to Cl of the species; its sort is unchecked against measurements", "r²SCAN": -0.16, "RPBE": -0.15, "PBEsol": -0.14}, {"member": "B", "note": "4f7/2 of surface W bonded to 10 W, and to B of the species; its sort is unchecked against measurements", "r²SCAN": -0.45, "RPBE": -0.43, "PBEsol": -0.43}], "agreement": {"margin": 0.1, "all methods": {"on_each_member's_sign": {"agree": 2, "disagree": 0}, "on_each_pair's_order": {"agree": 1, "disagree": 0}}, "RPBE against r²SCAN": {"on_each_member's_sign": {"agree": 2, "disagree": 0}, "on_each_pair's_order": {"agree": 1, "disagree": 0}, "mean_difference": 0.015, "mean_absolute_difference_as_percent_of_the_mean_size": 4.9, "mean_absolute_difference_in_changes_between_members_as_percent_of_their_mean_size": 3.4}, "PBEsol against r²SCAN": {"on_each_member's_sign": {"agree": 2, "disagree": 0}, "on_each_pair's_order": {"agree": 1, "disagree": 0}, "mean_difference": 0.02, "mean_absolute_difference_as_percent_of_the_mean_size": 6.6, "mean_absolute_difference_in_changes_between_members_as_percent_of_their_mean_size": 0.0}}}]}